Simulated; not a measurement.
{"formula": "La3AgO6", "space_group": "P2/m", "property": "point defect", "of": {"defect": "interstitial H"}, "method": {"name": "r²SCAN supercell at one k-point, searched from several starting structures in PBEsol, corrected for its size, and set against HSE06's band edges", "program": "VASP 6.6.1, with our DFT code for the band edges and the permittivity, and pydefect 0.10.1 for the correction"}, "notes": ["Charges from +1 to −1 were calculated, in a supercell of 60 atoms whose images lie 10.5 Å apart. There, at one mean-value k-point, away from Γ, VASP relaxed ten defect structures with PBEsol, and then, with r²SCAN, the best at each charge that the defect held. A relaxation stops, often at its first step in the second functional, once it is predicted to gain under 4 meV more in the first or 8 meV in the second, and that gain is counted. One that runs out of steps may have up to 50 meV left. The size correction (after Kumagai and Oba) uses a static permittivity of 15 to 22 by axis.", "Only its likeliest places were calculated, so a lower one may have been missed. Only the nearest neighbours are listed, so longer bonds may be left out.", "The remaining notes are on the crystal's structure and ground state.", "In our tests on oxides and fluorides of Cu or Ag that is beyond divalent, the gap in r²SCAN was typically 45 to 65% narrower than HSE06's, which may itself be too wide."], "caution": "Some of these results are doubtful; see the notes after them.", "structure": {"cell": {"a": 3.979, "b": 5.754, "c": 6.978, "beta": 104.16}, "sites": [["Ag", "1a", 0, 0, 0], ["La", "1c", 0, 0, 0.5], ["La", "2n", 0.3854, 0.5, 0.2258], ["O", "2l", 0.5, 0.2538, 0.5], ["O", "4o", 0.1375, 0.2487, 0.8332]], "relaxed_in": "r²SCAN", "starting_structure": "a calculated one, made by putting other elements into a structure from the Materials Project or the Crystallography Open Database and relaxing it with the learned potential PET-OMat"}, "values": {"stable_charges": null, "transition_levels": null, "formation_energy_with_fermi_level_at_valence_band_top_eV": null, "formation_energy_with_fermi_level_in_mid_gap_eV": null}, "ground_state": {"method": "r²SCAN", "program": "our DFT code", "energy_above_hull_meV_per_atom": 0, "magnetic_order": "none"}, "notes_on_the_results": {"notes": ["The band edges are HSE06's, by our DFT code, 2.5 eV apart. Aligned by the mean electrostatic potential, HSE06's valence-band top lies 0.76 eV below r²SCAN's, and its conduction-band bottom 0.32 eV above r²SCAN's, whose gap is 1.39 eV with the supercell's settings. Unless it is said below, a deep level stays put while those edges move, so its depth changes by that edge's shift.", "The defect's levels aren't settled, since at a charge of −1 a run didn't finish or didn't settle.", "The study goes on without counting those runs of the defect, so none of the numbers below is settled. As the Fermi level rises through the gap, the defect's charge goes from +1 to 0, then −1. (+1/0) lies 1.64 eV above the valence-band top and 0.83 eV below the conduction-band bottom: its electron traps itself on and around one Ag (one with 4 O neighbours). That comes from the closed shell's own orbital, counted from the band edge, which avoids the self-interaction that spreads such a carrier. This level moves with that edge, so HSE06's shift is no part of its depth. In our tests an electron that spreads this far over its neighbours came out up to 1 eV deeper than in HSE06, where that charge often wasn't stable. (0/−1) isn't settled: it comes out 2.39 eV above the valence-band top and 0.08 eV below the conduction-band bottom, but would move towards the trapped electron's level by as much as that one is too deep. The crossing (+1/−1) doesn't depend on that, and lies 2.01 eV above the valence-band top. A missing state could only deepen the donor level.", "At a charge of +1, it has 1 O at 0.97 Å. At a charge of −1, it has 1 O at 0.98 Å, and one Ag atom has moved 1.0 Å away from it. At a charge of 0 the defect has the trapped electron. 37% of its orbital is on one Ag, with 49% in all on four O nearby. The Ag's 4 bonds to O, of 1.95 to 2.04 Å, lengthen by between 0.09 and 0.14 Å.", "Formation energy, not settled: 0.50 eV with the Fermi level in mid-gap (−0.73 eV at the valence-band top and 0.83 eV at the conduction-band bottom), with a chemical potential, counted from the element at 0 K, of −1.63 eV for H, in equilibrium with solid La₂AgO₄ (structure by analogy), solid La₂O₃ from the Materials Project and solid LaO(OH) from the Materials Project. By these energies the crystal can't form from O₂ at 1000 K and 1 bar (−1.10 eV for O), so the growth that needs the least of that gas is taken, whether or not it is the best. Steam and other gaseous compounds are counted only as solids at 0 K, so in a crystal that hydrogen reduces easily the true energy is higher. Where the energy is below zero, the defect would form until it had moved the Fermi level. From H₂ gas at 1000 K and 1 bar, whatever else that would form, H⁺ costs −1.65 eV with the Fermi level at the valence-band top.", "At a charge of 0 the defect can capture a hole from the valence-band top, which frees 1.64 eV. Its luminescence isn't settled, since its levels aren't, so these numbers are only for information. The atoms then move, by 2.6 amu^½ Å in mass-weighted distance, and give 0.71 eV to phonons, so the emission peaks at 0.93 eV. Of that relaxation, 0.24 eV is the correction for the cell's size, mostly for the ions' polarisation beyond it. The motion and its forces are only those within the cell. By the forces that set off that motion, the phonons' mean energy is 53 meV, and so the Huang–Rhys factor is 13. That makes the band 0.45 eV wide at half its height in the cold, and 0.52 eV at 300 K. The two states' parabolas cross 0.30 eV up, which is the classical barrier to capture without light. Any error in HSE06's gap passes into these energies.", "At a charge of −1 at least one starting structure didn't settle, or rearranged the whole cell, and is left out.", "The remaining notes are on the crystal's structure and ground state.", "The crystal's relaxation began in space group P-1 with 10 atoms in the primitive cell, and ended within 0.03 Å of the higher symmetry of space group P2/m."], "on_the_method": {"known_error": "This sort of defect wasn't checked systematically, but donors' levels deeper than 0.1 eV were 0.4 eV from measured ones on average, and anion vacancies' 0.6 eV; formation energies were 0.5 eV off for Schottky and Frenkel pairs, nearly all in halides, and a like calculation of neutral oxygen vacancies was 0.8 eV off."}}, "run_times": {"this_property": ["Our DFT code, r²SCAN single point (10 atoms, 60 k-points): 18 s on 4 vCPUs (Intel Xeon).", "Our DFT code, r²SCAN single point (10 atoms, 256 k-points): 6 s on 16 vCPUs (AMD EPYC).", "Our DFT code, HSE06 single point with band energies (10 atoms, 108 k-points, bands at 4 k-points): 3.4 min on 16 vCPUs (Intel Xeon).", "Our DFT code, r²SCAN single point with band energies (10 atoms, 128 k-points, bands at 4 k-points): 22 s on 4 vCPUs (Intel Xeon).", "Our DFT code, r²SCAN DFPT Γ-point phonons, permittivity and Born charges with their ground state (10 atoms, 90 k-points, further k-points of its own for the field's response): 38 s on 16 vCPUs (AMD EPYC).", "pydefect, finite-size charge corrections, 17 runs: 2 to 4 s each on 4 vCPUs, summing to 48 s.", "Its runs, timed or not, include those on the perfect crystal, and any on an element, but not those behind its hull of competing phases."]}}